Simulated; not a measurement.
{"formula": "Ce3Ni13B2", "space_group": "P6/mmm", "property": "Raman spectrum", "method": {"name": "harmonic modes at Γ, from force constants by displacements in r²SCAN", "program": "The DFT code, with our own scripts for the modes and their symmetries", "known_error": "In our tests on 8 metals, half of 23 measured Raman lines were met within 2.1%, but three were 13 to 15% off."}, "notes": ["Only a few kinds of bond are examined in naming a mode's motion, so it may also stretch others.", "The lines' areas aren't calculated.", "Scattering by magnons is left out.", "The k-points can move a metal's low modes far: in our tests a denser mesh raised one by half in one metal, and made a large imaginary one real in another.", "The remaining notes are on the crystal's structure and ground state.", "r²SCAN leaves the 4f electron of trivalent Ce at the Fermi level, which can make an insulator a metal. A partly filled 4f shell has several states in r²SCAN, and a calculation can end in one that is up to 0.1 eV per atom above the lowest."], "caution": "Some of these results are doubtful; see the notes after them.", "values": {"lines_allowed_by_symmetry": 10, "strongest_line_cm-1": null, "strongest_line_percent_of_area": null, "strongest_line_efficiency_1e-9_per_cm_per_sr": null, "total_efficiency_1e-9_per_cm_per_sr": null, "lines": [{"frequency_cm-1": 71, "symmetry": "E1g", "kinetic_energy_and_motion": "Ce 78%, Ni 22%"}, {"frequency_cm-1": 111, "symmetry": "E2g", "kinetic_energy_and_motion": "Ni 98%"}, {"frequency_cm-1": 115, "symmetry": "A1g", "kinetic_energy_and_motion": "Ce 100%"}, {"frequency_cm-1": 131, "symmetry": "E1g", "kinetic_energy_and_motion": "Ni 86%"}, {"frequency_cm-1": 155, "symmetry": "E1g", "kinetic_energy_and_motion": "Ni 92%"}, {"frequency_cm-1": 180, "symmetry": "E2g", "kinetic_energy_and_motion": "Ni 96%"}, {"frequency_cm-1": 183, "symmetry": "A1g", "kinetic_energy_and_motion": "Ni 100%"}, {"frequency_cm-1": 256, "symmetry": "E1g", "kinetic_energy_and_motion": "Ni 100%"}, {"frequency_cm-1": 273, "symmetry": "A1g", "kinetic_energy_and_motion": "Ni 100%"}, {"frequency_cm-1": 545, "symmetry": "E2g", "kinetic_energy_and_motion": "B 95%; stretches Ni–B"}], "optical_modes_by_where_symmetry_allows_them": {"Raman": "3A1g + 4E1g + 3E2g", "infrared": "5A2u + 7E1u", "neither Raman nor infrared": "3B1g + 2B1u + B2g + 3B2u + 3E2u"}}, "structure": {"cell": {"a": 4.916, "c": 10.931}, "sites": [["Ce", "1a", 0, 0, 0], ["Ce", "2e", 0, 0, 0.3322], ["Ni", "3g", 0.5, 0, 0.5], ["Ni", "4h", "1/3", "2/3", 0.3183], ["Ni", "6i", 0.5, 0, 0.1333], ["B", "2c", "1/3", "2/3", 0]], "relaxed_in": "r²SCAN", "starting_structure": "a calculated one from the Materials Project"}, "ground_state": {"method": "r²SCAN", "program": "dft", "energy_above_hull_meV_per_atom": 10, "magnetic_order": "ferrimagnetic", "kind_of_order_is_decided_in_this_method": false}, "notes_on_the_results": {"notes": ["In r²SCAN the crystal has no gap, so any laser would be in resonance.", "Its stability wasn't tested further by a spectrum from frozen waves.", "The remaining notes are on the crystal's structure and ground state.", "DFT often gives a metal weak moments that the real one lacks, so this one's may not be real."]}, "run_times": {"this_property": ["r²SCAN finite-difference Γ-point phonons with their ground state (18 atoms, 500 k-points, spin-polarised): 40 min on 16 vCPUs (Intel Xeon)."]}}